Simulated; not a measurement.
{"formula": "Ag3SnTe3", "space_group": "R-3", "property": "optical response and colour of a metal", "method": {"name": "r²SCAN+rVV10", "program": "dft", "known_error": "In our tests on 21 metals, its reflectance near 633 nm missed the measured one by 4 percentage points in the median, but by 19 to 28 in copper, TiN and AuAl₂, and in an earlier test by 38 in VN."}, "notes": ["The spectrum is that of independent particles, without local fields or spin–orbit coupling. The free electrons' damping isn't calculated, but taken as 0.1 eV. The transitions between bands are smeared by 0.1 eV, and their lifetimes, which would smooth peaks and dips, are left out.", "A reflectance is a flat surface's at normal incidence, and the colour is that of its mirror reflection in daylight. They and ε are means over polarisations. The film is free-standing and has that mean ε, and the sunlight is AM1.5G. The sphere is far smaller than the wavelength, and a value for a range is a mean over photon energy.", "r²SCAN+rVV10 puts the filled d bands of Ag too high, so any transitions from them begin too low, in a true metal by some tenths of an eV.", "The lowest plasmon is taken as the first energy at which ε₁ rises through zero with an ε₂ under 2, or under 5 if that zero is sharp. The strongest peak of energy loss can lie far higher. Over 8 eV ε₁ often grazes zero, so the plasmon can be many eV wide, and another zero could have counted. Its energy hasn't been tested against measurement.", "The remaining notes are on the crystal's structure and ground state.", "r²SCAN+rVV10 puts Cu's and Ag's filled d levels too high, so such a compound's gap is typically 0.6 to 1.1 eV too narrow, and can close."], "values": {"unscreened_plasma_energy_of_free_electrons_eV": 2.22, "least_unscreened_plasma_energy_over_polarisations_eV": 1.58, "polarisation_of_plasmon_and_onset": "across c", "lowest_plasmon_eV": 13.46, "interband_onset_eV": null, "reflectance_percent": {"450 nm": 46, "550 nm": 46, "633 nm": 45, "650 nm": 44}, "permittivity_at_633_nm": {"ε1": 15, "ε2": 15}, "interband_ε2": {"0.5 eV": 35, "0.75 eV": 20, "1 eV": 11, "1.25 eV": 9.0, "1.5 eV": 7.3, "2 eV": 15, "3 eV": 16, "5 eV": 6.2}, "colour_CIELAB": {"L*": 74, "a*": -3, "b*": 0, "C*": 3}, "sunlight_absorbed_by_an_opaque_piece_percent": 57, "daylight_through_a_10_nm_film_percent": 24, "width_of_hyperbolic_range_eV": 0.0, "absorption_of_a_small_sphere_in_water_um2_per_um3": {"400 to 700 nm": 11, "700 to 1350 nm": 5.6}, "mean_interband_ε2_from_800_to_2500_nm": 15}, "structure": {"cell": {"a": 7.584, "c": 22.692}, "sites": [["Ag", "18f", 0.0074, 0.3622, 0.3652], ["Sn", "6c", 0, 0, 0.167], ["Te", "18f", 0.0015, 0.6811, 0.4265]], "relaxed_in": "r²SCAN+rVV10", "starting_structure": "a calculated one from the Alexandria database"}, "ground_state": {"method": "r²SCAN+rVV10", "program": "dft", "energy_above_hull_meV_per_atom": 45, "magnetic_order": "none"}, "notes_on_the_results": {"notes": ["The free electrons' plasma energy is 2.22 eV (2.5 across c and 1.6 along c). The plasmon is given for light polarised across c, where the crystal conducts best. That polarisation's ε₁ first rises through zero at 0.87 eV, but with an ε₂ of 13 that is too damped to count as a plasmon. The lowest zero that is sharp, or has little loss, is the plasmon at 13.46 eV.", "Up to 8 eV, the mean ε₂ of the transitions between bands has local peaks of 35 at 0.5 eV and 20 at 2.4 eV. For light polarised across c, the ε₂ of the transitions between bands is already over 1 at 0.3 eV, the lowest energy that is looked at, so no onset is given. A clear window, in which it stays under 1 just above the plasmon, is looked for only where the plasmon lies under 5 eV.", "Between 0.5 and 5 eV, a small sphere of it in water absorbs with its most prominent peak at 0.99 eV, where its cross-section for each volume is 6.9 μm² per μm³ and ε is 2.1 + 11i for the polarisation that absorbs most. By 5 eV that cross-section has risen further, to 68. The sphere's plasmon needs ε₁ near −3.5 and a small ε₂.", "From 0.3 eV, the lowest energy that is looked at, to 0.78 eV, ε₁ is negative for one polarisation and positive for another, and that is the widest of several such stretches. But to count as hyperbolic it has to be larger in size than ε₂ in both, and no such range is 0.05 eV wide. Within that stretch it comes nearest at 0.30 eV, where ε is −28 + 51i across c and 21 + 24i along c."]}, "run_times": {"this_property": ["r²SCAN+rVV10 single point with independent-particle optics (14 atoms, 196 k-points, 223 bands, k·p interpolation between the k-points): 46 s on 16 vCPUs (AMD EPYC)."]}}